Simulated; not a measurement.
{"material": "amorphous Si₉₁Ba₉ oxide", "family": "silicate glasses and oxynitrides", "design": {"base": "Si", "second": "Ba", "second_percent": 9, "third": null, "third_percent": 0, "fourth": null, "fourth_percent": 0, "nitrogen": 0}, "nominal_atomic_percent": {"Ba": 3.09, "O": 65.64, "Si": 31.27}, "method": "One cell of this glass, which learned potentials quenched from the melt and DFT then relaxed. One cell's values scatter about the glass's. Springs kept the hot anions from pairing. So fast a quench leaves more disorder than a real glass has, and the composition may really crystallise or unmix. VASP then calculated the cells in r²SCAN+rVV10 at one k-point, without spin. A cell counts as relaxed if no force is over 0.15 eV/Å. A learned potential proposes how the ions follow a strain or a field, and directions in which it slides are pinned. That can leave one cell's modulus a fifth too high. The moduli are Voigt's averages, an upper bound. Neighbours are counted within 1.32 times the cation's usual distance to its three nearest anions, and their means are over the cations. The mean bond length averages each kind of bond's median. The formation energy is from the elements' crystals and molecules, whose runs had their own cutoff and k-meshes, with no correction. The electrons' responses are plain r²SCAN's. The spectrum is of independent electrons on a finer mesh, with the empty bands raised by HSE06's shift. Tauc's line is fitted where α is 30,000 to 200,000 per cm, and no gap is given where it ends well below the cells' lowest transitions. The index is at 633 nm, from ε∞ in a finite field, with that spectrum's dispersion.", "check_against_measurements": {"summary": "Against measurements on dense films and bulk glasses of oxides and oxynitrides, this method's mean error, and its root-mean-square error in a change, were: density 1% low and 5% (45 cases); Young's modulus 18% low and 21% (29 cases); index 1% high and 3% (34 cases); dielectric constant κ 3% low and 37% (76 cases); Tauc gap 13% low and 23% (31 cases, and 1 with no value). Over amorphous materials of all sorts, they were 1% high and 2% for 50 bond lengths, and 1% high and 13% for 53 coordination numbers. No formation energy or thermal conductivity was compared.", "properties": {"density": {"bar": "met", "least_change_taken_as_resolved": "12%"}, "Young's modulus": {"bar": "missed, with an error in a change of 21% (23% among films), against a bar of 11% and 64% for predicting no change", "least_change_taken_as_resolved": "26%"}, "refractive index": {"bar": "missed, with an error in a change of 4.1% among films, against a bar of 3.5% and 19% for predicting no change", "least_change_taken_as_resolved": "7%"}, "dielectric constant κ": {"bar": "missed, with an error in a change of 37% (45% among films), against a bar of 15% and 90% for predicting no change", "least_change_taken_as_resolved": "57%"}, "Tauc gap": {"bar": "missed, with an error in a change of 23%, against a bar of 9% and 39% for predicting no change", "least_change_taken_as_resolved": "26%"}, "mean bond length": {"bar": "missed, with an error in a change of 2.7% among films, against a bar of 2% and 22% for predicting no change", "least_change_taken_as_resolved": "4%"}, "mean coordination number": {"bar": "missed, with an error in a change of 13% (15% among films), against a bar of 10% and 69% for predicting no change", "least_change_taken_as_resolved": "17%"}}}, "atoms_in_the_cell": {"Ba": 3, "O": 65, "Si": 31}, "density_g_per_cm3": 2.49, "youngs_modulus_gpa": 50.884, "mean_coordination": 4.176, "mean_bond_length_angstrom": 1.762, "formation_energy_ev_per_atom": -3.003, "static_dielectric_constant": 4.811, "refractive_index": 1.485, "tauc_gap_ev": 6.543, "bulk_modulus_gpa": 24.551, "shear_modulus_gpa": 22.036, "electronic_dielectric_constant": 2.179, "hse06_gap_between_levels_at_gamma_ev": 5.432, "failures": [], "structure_from_the_learned_potential": {"cubic_cell_side_angstrom": 11.635, "positions_angstrom": {"Ba": [[7.941, 9.828, 6.043], [10.506, 5.641, 1.16], [0.896, 0.186, 6.804]], "O": [[5.227, 8.808, 4.515], [11.151, 8.405, 1.085], [9.634, 0.623, 2.669], [3.543, 10.19, 5.832], [4.677, 4.189, 11.08], [8.505, 6.826, 1.612], [3.449, 10.541, 9.093], [5.848, 3.543, 1.643], [3.929, 1.011, 6.692], [7.912, 5.181, 8.62], [10.789, 2.05, 4.472], [4.36, 7.107, 2.734], [2.234, 8.818, 10.682], [2.314, 3.947, 9.97], [1.865, 8.079, 2.235], [3.92, 3.813, 3.368], [5.994, 2.304, 6.229], [7.289, 3.522, 11.166], [0.943, 10.024, 8.544], [5.934, 3.54, 8.25], [2.775, 7.833, 4.678], [5.401, 6.079, 8.551], [9.899, 8.508, 5.648], [6.551, 4.25, 4.032], [6.702, 6.805, 4.127], [5.177, 8.532, 9.195], [3.018, 6.202, 11.33], [11.302, 6.898, 8.129], [2.541, 4.029, 1.042], [10.785, 10.563, 11.304], [7.566, 1.23, 9.845], [5.104, 1.33, 8.796], [6.55, 8.569, 2.19], [10.149, 8.242, 10.267], [9.394, 3.167, 9.748], [1.334, 3.182, 3.255], [10.816, 4.597, 3.701], [8.782, 5.488, 5.024], [2.141, 5.684, 3.101], [5.915, 11.521, 5.27], [11.528, 9.361, 3.55], [11.597, 1.056, 0.77], [6.567, 5.418, 6.374], [1.19, 2.185, 8.183], [1.355, 4.814, 7.703], [10.546, 7.01, 3.622], [8.873, 8.993, 3.257], [5.865, 10.909, 10.141], [11.425, 5.832, 5.808], [1.086, 10.479, 1.517], [5.53, 10.5, 7.525], [8.67, 9.272, 0.637], [4.334, 7.805, 6.8], [5.66, 1.863, 3.624], [0.694, 6.74, 10.504], [1.635, 11.367, 10.755], [9.05, 1.68, 0.29], [3.543, 3.336, 7.638], [8.044, 1.435, 4.671], [5.489, 1.659, 11.399], [2.948, 7.076, 8.89], [9.894, 11.366, 5.314], [10.332, 4.499, 7.737], [10.03, 5.668, 10.074], [10.602, 2.953, 1.976]], "Si": [[5.791, 3.229, 0.082], [5.986, 0.892, 10.045], [7.164, 5.465, 4.895], [10.323, 5.791, 4.657], [6.441, 1.424, 4.968], [4.886, 2.38, 7.531], [10.951, 6.975, 9.685], [2.512, 4.158, 2.664], [9.354, 4.603, 9.01], [2.084, 3.465, 8.368], [5.475, 3.397, 3.179], [2.791, 7.164, 3.188], [0.502, 11.283, 0.233], [4.987, 10.126, 9.039], [11.581, 5.474, 7.358], [11.358, 3.132, 3.418], [10.135, 9.136, 11.62], [3.924, 8.638, 5.49], [4.453, 7.34, 8.352], [8.158, 8.334, 1.903], [4.669, 11.285, 6.346], [8.335, 2.382, 10.661], [2.247, 7.238, 10.348], [3.113, 4.566, 11.22], [9.572, 0.898, 4.31], [5.714, 7.798, 3.326], [10.212, 8.555, 4.114], [6.441, 4.998, 7.942], [0.609, 9.081, 2.13], [1.989, 10.151, 9.7], [10.176, 1.487, 1.403]]}}, "structure_relaxed_by_dft": {"cubic_cell_side_angstrom": 11.57, "positions_angstrom": {"Ba": [[8.536, 10.221, 6.947], [10.429, 5.657, 1.156], [1.166, 0.292, 6.687]], "O": [[5.215, 8.633, 4.464], [10.971, 8.396, 1.06], [9.688, 0.612, 2.705], [3.627, 10.088, 5.81], [4.745, 4.275, 11.088], [8.416, 6.854, 1.348], [3.316, 10.448, 8.91], [5.944, 3.487, 1.692], [4.012, 0.944, 6.623], [7.896, 5.156, 8.491], [10.764, 2.148, 4.485], [4.251, 7.055, 2.647], [2.091, 8.792, 10.562], [2.425, 4.022, 9.862], [1.685, 7.962, 2.27], [3.932, 3.666, 3.336], [6.076, 2.215, 6.229], [7.301, 3.484, 11.08], [0.757, 10.087, 8.473], [5.933, 3.511, 8.196], [2.732, 7.77, 4.663], [5.363, 6.029, 8.559], [9.467, 8.573, 5.545], [6.525, 4.079, 4.12], [6.653, 6.615, 3.891], [5.021, 8.456, 9.256], [2.997, 6.231, 11.324], [11.264, 6.872, 8.1], [2.578, 3.994, 1.011], [10.714, 10.55, 11.207], [7.481, 1.125, 9.821], [5.031, 1.335, 8.787], [6.393, 8.475, 2.023], [10.068, 8.219, 10.143], [9.313, 3.058, 9.576], [1.349, 3.101, 3.176], [10.871, 4.671, 3.658], [8.717, 5.352, 5.005], [2.14, 5.582, 3.12], [6.09, 11.336, 5.353], [11.295, 9.326, 3.551], [0.004, 1.096, 0.784], [6.465, 5.467, 6.319], [1.243, 2.211, 8.189], [1.404, 4.814, 7.576], [10.263, 7.026, 3.597], [8.711, 9.028, 3.009], [5.641, 10.847, 10.22], [11.322, 5.928, 5.766], [1.029, 10.401, 1.526], [5.56, 10.406, 7.605], [8.496, 9.31, 0.44], [4.291, 7.712, 6.795], [5.701, 1.712, 3.635], [0.642, 6.659, 10.508], [1.638, 11.331, 10.696], [9.031, 1.633, 0.275], [3.567, 3.308, 7.487], [8.123, 1.373, 4.716], [5.431, 1.699, 11.384], [2.86, 6.983, 8.851], [10.122, 11.397, 5.397], [10.334, 4.46, 7.664], [9.949, 5.592, 9.999], [10.494, 2.986, 1.977]], "Si": [[5.816, 3.254, 0.122], [5.872, 0.877, 10.054], [7.097, 5.396, 4.847], [10.22, 5.79, 4.621], [6.522, 1.31, 4.976], [4.91, 2.336, 7.465], [10.864, 6.91, 9.642], [2.541, 4.083, 2.636], [9.311, 4.532, 8.905], [2.148, 3.494, 8.289], [5.496, 3.255, 3.201], [2.712, 7.097, 3.172], [0.503, 11.242, 0.24], [4.861, 10.044, 9.052], [11.554, 5.474, 7.283], [11.32, 3.174, 3.383], [10.011, 9.133, 11.497], [3.94, 8.52, 5.453], [4.379, 7.263, 8.346], [7.997, 8.337, 1.697], [4.781, 11.138, 6.342], [8.299, 2.306, 10.574], [2.181, 7.201, 10.312], [3.165, 4.602, 11.166], [9.654, 0.908, 4.346], [5.653, 7.69, 3.214], [9.89, 8.587, 4.029], [6.395, 4.986, 7.876], [0.477, 9.028, 2.153], [1.861, 10.132, 9.59], [10.145, 1.494, 1.415]]}}, "run_times": ["melt and quench on the learned potential PET-MAD-S 1.6 (with VASP's single points, to correct its pressure), 6 runs (99 atoms): 3,433 to 7,487 s each on 4 vCPUs (AMD EPYC, Intel Xeon).", "r²SCAN+rVV10 relaxation in VASP, 6 runs (99 atoms): 380 to 1,256 s each on 16 vCPUs (AMD EPYC).", "r²SCAN response to a field in VASP, 4 runs (99 atoms): 1,263 to 2,003 s each on 16 vCPUs (AMD EPYC).", "r²SCAN+rVV10 force constants in VASP, 4 runs (99 atoms): 427 to 953 s each on 16 vCPUs (AMD EPYC).", "r²SCAN+rVV10 elastic constants in VASP, 6 runs (99 atoms): 826 to 1,284 s each on 16 vCPUs (AMD EPYC).", "HSE06 levels in VASP, 4 runs (99 atoms): 174 to 250 s each on 16 vCPUs (AMD EPYC, Intel Xeon).", "r²SCAN optical spectrum in VASP, 4 runs (99 atoms): 462 to 552 s each on 16 vCPUs (AMD EPYC, Intel Xeon)."]}